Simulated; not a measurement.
{"material": "amorphous SiO₂/largely crystalline HfO₂ with an oxide layer of 50% Ce and 50% Ti", "family": "dipole layers between amorphous silica and largely crystalline hafnia", "design": {"dopant": "Ti", "codopant": "Ce", "share": 50}, "added_cations_1e14_per_cm2": {"Ce": 3.63, "Ti": 3.63}, "method": "Learned potentials made this structure. NEP89 quenched the two films, and PET-MAD relaxed them, and then, with every mass set to 25 u, melted the middle of the stack at 5000 K, held it at 3200 K for 4.5 ps, cooled it to 1400 K in 9 ps and then to 100 K, and relaxed it. r²SCAN at 500 eV (PAW, Γ point, dipole correction) then relaxed it for up to 12 steps, towards 0.12 eV/Å. Atoms tagged 0 stayed where the potentials put them, and those tagged 2 moved as one body. The undoped stacks' and crystalline oxides' values were calculated beforehand in the DFT code, with the same PAW files. A threshold shift is the vacuum step of a blank, which is the same stack with a layer of HfO₂, less this stack's.", "check_against_measurements": "This method missed its check: for six elements, differences between mean shifts were 0.32 V off, where 0.25 was allowed and predicting no change gives 0.44. That supports a large change's direction, and not its size. The other quantities are unchecked. No measured shift was compared for Ce. Measured with Ti alone, in other stacks: about +0.25 V for 1 nm of its oxide (Maeng et al., Applied Physics Letters 96, 082905, 2010).", "limits": "There is no silicon channel, gate metal or fixed charge, and the layer was put at the interface by hand. The potentials have no explicit long-range electrostatics. PET-MAD's energies favour large dipoles more than r²SCAN's do, so it probably exaggerates differences between layers. The slab's free faces can set its gap. The melt's height is fixed by an assumed volume for each oxide, which the added thickness mostly repeats.", "note": "This is one small glass. Its step scatters from glass to glass by 0.6 to 1.2 V, depending on the layer, so only the mean of many is a prediction. A state's shares are as the DFT code divides it among the atoms, and another division would give other shares.", "zero_of_the_shifts": "The blank only adds HfO₂ to HfO₂, which should shift nothing, yet its vacuum step lies 0.26 ± 0.05 V from that of the stack with no layer, for an unknown cause. So the zero of these shifts is unsure by about that much, and those from the blank were mostly more negative than the measured ones.", "threshold_shift_of_all_cells_V": {"mean": -0.348, "standard_error": 0.055, "cells": 124, "mean_from_the_stack_with_no_layer": -0.085}, "r2SCAN": {"vacuum_step_hafnia_less_silica_eV": -0.79, "slab_gap_eV": 1.477, "highest_filled_state_shares": {"O": 0.95, "Si": 0.0, "Hf": 0.05, "Ce": 0.0, "Ti": 0.0}, "lowest_empty_state_shares": {"O": 0.03, "Si": 0.0, "Hf": 0.0, "Ce": 0.96, "Ti": 0.0}, "threshold_shift_V": -1.071, "largest_force_left_eV_per_angstrom": 0.108, "dopants": {"Ce": {"effective_coordination_number": 4.04, "oxygen_bond_angstrom": 2.133, "share_of_its_oxygens_on_Si": 0.31, "share_of_its_oxygens_on_Hf": 0.19}, "Ti": {"effective_coordination_number": 4.35, "oxygen_bond_angstrom": 1.872, "share_of_its_oxygens_on_Si": 0.06, "share_of_its_oxygens_on_Hf": 0.59}}, "Si_O_Si_bridges": 44, "oxygens_on_one_Si": 8, "O_O_bonds": 0}, "structure_from_the_learned_potentials": {"cell_angstrom": [10.5, 10.5, 29.0], "elements": "O O O O Si O Si O O O O O Si O O Si Si Si O Si Si O O O Si O Si O O Si O O O Si O O O O O Si Si O O Si O O O O O Si Si O O O O O O Si Si O Si O O O Si Si O O Si O O Si O Hf Hf O O O O O O O O O O O O Hf O O Hf Hf O O O Hf Hf O O Hf O Hf Hf O Hf Hf Hf Hf O O Hf O Hf O O O O O O O O O O Hf O O O O Hf Hf Hf Hf O O O O Hf O Hf O O Hf O O O O O Ce Ti Ti O O O O O Ti Ce O O O O O O O Ti Ce Ce O", "tags": "010011110010000101000110111100010010000011101100100010111111000110101101212112222211122112221222111211121121112222121111211121222112122222212111111111111111111111111111", "positions_angstrom": [[7.958, 3.794, 7.535], [6.076, 8.432, 9.891], [5.118, 6.359, 5.235], [9.864, 5.05, 5.984], [3.023, 9.424, 9.558], [0.624, 3.136, 9.539], [3.615, 4.879, 10.37], [0.973, 9.113, 14.371], [9.252, 0.925, 7.686], [0.346, 1.408, 5.553], [4.602, 6.072, 9.861], [6.62, 9.999, 7.549], [1.799, 3.466, 8.497], [5.679, 4.941, 7.324], [5.818, 0.955, 5.376], [8.384, 5.292, 16.657], [1.825, 1.175, 6.231], [4.97, 7.467, 10.596], [1.164, 7.209, 6.442], [4.845, 2.131, 5.927], [5.746, 4.946, 5.691], [6.354, 3.696, 9.582], [6.434, 2.206, 11.642], [1.703, 10.051, 6.236], [10.451, 3.135, 10.988], [3.576, 8.301, 10.641], [7.426, 6.444, 11.655], [7.073, 4.857, 11.807], [5.318, 7.782, 7.565], [0.31, 5.913, 7.016], [3.46, 8.271, 5.89], [10.342, 9.342, 18.26], [8.858, 8.914, 8.715], [5.643, 9.071, 8.498], [4.527, 4.056, 11.453], [2.117, 8.838, 8.315], [7.311, 4.863, 5.226], [4.976, 3.59, 5.175], [1.847, 2.175, 7.519], [2.095, 8.552, 6.717], [9.324, 7.403, 9.353], [2.465, 0.595, 19.822], [7.835, 0.531, 10.015], [9.296, 1.217, 6.057], [8.324, 7.078, 12.792], [3.208, 3.829, 9.2], [4.357, 10.012, 8.816], [9.771, 6.56, 8.041], [8.053, 6.737, 10.165], [6.4, 3.652, 8.008], [5.002, 7.804, 5.965], [8.697, 2.614, 5.481], [0.882, 6.631, 12.905], [8.28, 0.032, 5.508], [0.095, 7.154, 10.398], [8.917, 2.661, 11.016], [2.282, 5.58, 10.933], [9.036, 0.024, 9.017], [7.91, 1.438, 11.382], [10.449, 4.65, 11.534], [6.719, 10.214, 5.912], [3.318, 1.574, 5.653], [5.481, 2.404, 7.437], [10.41, 0.294, 9.805], [0.853, 0.413, 11.1], [8.514, 4.124, 6.039], [2.313, 0.039, 10.478], [6.064, 8.851, 5.287], [6.103, 3.736, 11.159], [5.839, 7.087, 11.939], [1.253, 4.799, 7.748], [0.794, 6.051, 11.419], [6.354, 2.389, 22.002], [8.916, 9.403, 19.692], [7.818, 2.386, 23.394], [2.377, 9.353, 17.898], [10.217, 4.03, 20.099], [1.1, 5.889, 22.005], [1.101, 9.393, 22.001], [1.103, 2.392, 22.011], [9.076, 9.402, 21.804], [3.865, 7.643, 23.76], [10.236, 0.625, 20.153], [6.563, 2.713, 14.641], [2.203, 2.321, 18.023], [6.671, 4.134, 23.824], [3.828, 9.403, 21.805], [1.056, 0.611, 18.3], [8.894, 9.334, 15.165], [3.863, 4.141, 23.771], [5.241, 7.637, 22.295], [7.823, 5.886, 23.393], [7.752, 7.67, 19.928], [1.426, 7.642, 23.813], [9.079, 2.39, 21.812], [5.235, 0.639, 22.294], [6.215, 4.018, 18.506], [0.237, 5.906, 18.484], [6.66, 0.686, 16.24], [10.485, 0.642, 22.296], [7.612, 9.429, 17.95], [6.354, 7.663, 18.488], [3.653, 9.402, 19.672], [6.676, 7.637, 23.82], [3.716, 5.925, 19.675], [6.245, 0.629, 18.492], [7.823, 9.39, 23.39], [3.487, 2.45, 19.614], [4.196, 5.7, 15.238], [4.972, 0.638, 20.141], [2.573, 5.889, 23.39], [6.35, 9.388, 22.005], [2.572, 2.39, 23.399], [9.11, 4.141, 23.767], [9.491, 4.198, 16.998], [1.419, 0.639, 23.823], [10.219, 2.149, 18.163], [5.002, 2.372, 18.234], [2.474, 7.693, 20.014], [7.512, 2.308, 18.042], [9.11, 0.638, 23.769], [10.24, 7.676, 20.185], [2.467, 4.318, 19.468], [9.094, 5.875, 19.71], [6.668, 0.639, 23.819], [7.727, 4.201, 19.777], [3.861, 0.642, 23.767], [1.422, 4.143, 23.825], [10.488, 7.642, 22.292], [8.92, 2.357, 19.675], [1.098, 7.708, 18.533], [10.487, 4.138, 22.299], [8.691, 6.159, 15.357], [9.078, 5.892, 21.808], [9.115, 7.643, 23.761], [3.83, 5.887, 21.808], [2.572, 9.394, 23.389], [3.828, 2.394, 21.813], [5.235, 4.135, 22.299], [8.042, 6.256, 17.943], [6.352, 5.885, 22.008], [0.841, 3.935, 18.008], [5.011, 7.67, 20.14], [7.015, 4.363, 16.549], [6.435, 7.735, 16.365], [6.198, 9.277, 14.4], [5.353, 5.852, 18.353], [9.948, 7.444, 14.251], [2.63, 6.202, 16.13], [7.288, 9.398, 15.968], [1.149, 0.362, 16.154], [4.915, 4.112, 20.17], [1.713, 4.703, 16.328], [2.917, 6.563, 17.858], [9.157, 1.937, 15.268], [7.641, 2.481, 16.036], [10.27, 0.504, 14.207], [8.153, 0.693, 12.768], [0.806, 1.956, 11.777], [7.695, 0.611, 19.9], [3.447, 8.166, 15.328], [1.07, 7.518, 16.31], [0.259, 10.037, 12.277], [3.841, 0.766, 13.858], [1.977, 9.162, 15.882], [5.29, 7.28, 14.562], [5.675, 0.965, 13.816], [5.116, 9.39, 18.244]]}, "structure_after_r2SCAN": {"cell_angstrom": [10.5, 10.5, 29.0], "elements": "O O O O Si O Si O O O O O Si O O Si Si Si O Si Si O O O Si O Si O O Si O O O Si O O O O O Si Si O O Si O O O O O Si Si O O O O O O Si Si O Si O O O Si Si O O Si O O Si O Hf Hf O O O O O O O O O O O O Hf O O Hf Hf O O O Hf Hf O O Hf O Hf Hf O Hf Hf Hf Hf O O Hf O Hf O O O O O O O O O O Hf O O O O Hf Hf Hf Hf O O O O Hf O Hf O O Hf O O O O O Ce Ti Ti O O O O O Ti Ce O O O O O O O Ti Ce Ce O", "tags": "010011110010000101000110111100010010000011101100100010111111000110101101212112222211122112221222111211121121112222121111211121222112122222212111111111111111111111111111", "positions_angstrom": [[7.958, 3.794, 7.535], [6.094, 8.438, 9.885], [5.118, 6.359, 5.235], [9.864, 5.05, 5.984], [3.031, 9.414, 9.554], [0.636, 3.126, 9.542], [3.644, 4.871, 10.335], [1.051, 9.023, 14.39], [9.252, 0.925, 7.686], [0.346, 1.408, 5.553], [4.64, 6.063, 9.836], [6.62, 9.999, 7.549], [1.799, 3.466, 8.497], [5.679, 4.941, 7.324], [5.818, 0.955, 5.376], [8.508, 5.198, 16.67], [1.825, 1.175, 6.231], [4.998, 7.455, 10.58], [1.164, 7.209, 6.442], [4.845, 2.131, 5.927], [5.746, 4.946, 5.691], [6.364, 3.671, 9.582], [6.463, 2.2, 11.673], [1.703, 10.051, 6.236], [10.472, 3.124, 10.994], [3.6, 8.288, 10.628], [7.45, 6.428, 11.658], [7.085, 4.842, 11.803], [5.318, 7.782, 7.565], [0.31, 5.913, 7.016], [3.46, 8.271, 5.89], [10.466, 9.225, 18.248], [8.858, 8.914, 8.715], [5.643, 9.071, 8.498], [4.542, 4.051, 11.434], [2.117, 8.838, 8.315], [7.311, 4.863, 5.226], [4.976, 3.59, 5.175], [1.847, 2.175, 7.519], [2.095, 8.552, 6.717], [9.33, 7.404, 9.352], [2.602, 0.477, 19.827], [7.831, 0.546, 10.012], [9.296, 1.217, 6.057], [8.352, 7.027, 12.809], [3.227, 3.821, 9.169], [4.357, 10.012, 8.816], [9.771, 6.56, 8.041], [8.067, 6.733, 10.168], [6.4, 3.652, 8.008], [5.002, 7.804, 5.965], [8.697, 2.614, 5.481], [0.962, 6.626, 12.867], [8.28, 0.032, 5.508], [0.11, 7.143, 10.386], [8.937, 2.661, 11.017], [2.308, 5.576, 10.877], [9.03, 0.025, 9.022], [7.939, 1.434, 11.396], [10.486, 4.641, 11.537], [6.719, 10.214, 5.912], [3.318, 1.574, 5.653], [5.481, 2.404, 7.437], [10.401, 0.273, 9.824], [0.868, 0.393, 11.101], [8.514, 4.124, 6.039], [2.322, 0.038, 10.457], [6.064, 8.851, 5.287], [6.12, 3.714, 11.161], [5.867, 7.081, 11.923], [1.253, 4.799, 7.748], [0.83, 6.039, 11.387], [6.486, 2.276, 21.999], [9.044, 9.293, 19.693], [7.95, 2.274, 23.391], [2.498, 9.24, 17.896], [10.354, 3.916, 20.081], [1.233, 5.777, 22.002], [1.233, 9.281, 21.998], [1.236, 2.28, 22.008], [9.208, 9.29, 21.801], [3.997, 7.53, 23.757], [10.372, 0.512, 20.141], [6.709, 2.658, 14.658], [2.32, 2.209, 18.041], [6.803, 4.022, 23.821], [3.96, 9.291, 21.802], [1.177, 0.504, 18.332], [9.003, 9.274, 15.145], [3.995, 4.028, 23.768], [5.373, 7.525, 22.292], [7.955, 5.774, 23.39], [7.879, 7.568, 19.939], [1.558, 7.529, 23.81], [9.211, 2.278, 21.809], [5.367, 0.527, 22.291], [6.338, 3.912, 18.522], [0.372, 5.796, 18.487], [6.793, 0.602, 16.237], [10.617, 0.53, 22.293], [7.744, 9.328, 17.946], [6.491, 7.56, 18.495], [3.788, 9.289, 19.672], [6.808, 7.525, 23.817], [3.852, 5.818, 19.672], [6.377, 0.528, 18.503], [7.955, 9.278, 23.387], [3.625, 2.335, 19.618], [4.22, 5.661, 15.121], [5.107, 0.533, 20.133], [2.705, 5.777, 23.387], [6.482, 9.276, 22.002], [2.704, 2.278, 23.396], [9.243, 4.029, 23.764], [9.604, 4.096, 17.018], [1.551, 0.527, 23.82], [10.333, 2.033, 18.161], [5.124, 2.266, 18.227], [2.608, 7.575, 20.007], [7.631, 2.214, 18.054], [9.242, 0.526, 23.766], [10.375, 7.572, 20.176], [2.605, 4.209, 19.468], [9.228, 5.774, 19.712], [6.8, 0.527, 23.816], [7.861, 4.108, 19.771], [3.993, 0.53, 23.764], [1.554, 4.031, 23.822], [10.62, 7.53, 22.289], [9.043, 2.251, 19.679], [1.224, 7.596, 18.541], [10.619, 4.026, 22.296], [8.842, 6.042, 15.356], [9.21, 5.78, 21.805], [9.247, 7.531, 23.758], [3.962, 5.775, 21.805], [2.704, 9.282, 23.386], [3.96, 2.282, 21.81], [5.367, 4.023, 22.296], [8.188, 6.182, 17.939], [6.484, 5.773, 22.005], [0.96, 3.814, 18.04], [5.144, 7.566, 20.127], [7.132, 4.289, 16.566], [6.565, 7.65, 16.352], [6.32, 9.196, 14.4], [5.494, 5.75, 18.352], [10.035, 7.385, 14.253], [2.691, 6.082, 16.131], [7.405, 9.325, 15.979], [1.246, 0.278, 16.166], [5.048, 3.998, 20.165], [1.821, 4.574, 16.326], [3.044, 6.441, 17.844], [9.294, 1.897, 15.256], [7.766, 2.409, 16.046], [10.385, 0.448, 14.235], [8.225, 0.667, 12.756], [0.82, 1.935, 11.769], [7.826, 0.503, 19.901], [3.581, 8.168, 15.364], [1.188, 7.406, 16.299], [0.348, 9.992, 12.292], [3.938, 0.614, 13.911], [2.076, 9.08, 15.904], [5.368, 7.256, 14.575], [5.752, 0.895, 13.857], [5.25, 9.287, 18.234]]}, "run_times": ["melt and quench of 2 cells with the learned potential PET-MAD, 64 runs (168 atoms): 2,435 to 5,540 s each on 4 vCPUs (AMD EPYC, Intel Xeon).", "r²SCAN relaxation, 128 runs (168 atoms): 388 to 6,854 s each on 16 vCPUs (AMD EPYC, Intel Xeon).", "HSE06 single point, 3 runs (168 atoms): 588 to 840 s each on 16 vCPUs (AMD EPYC)."]}